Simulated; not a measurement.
{"formula": "SrB2O4", "space_group": "P2_1/c", "property": "Seebeck coefficient against doping and temperature", "of": {"carriers": "holes"}, "method": {"name": "Boltzmann equation at a constant relaxation time, on r²SCAN's bands with spin–orbit coupling", "program": "The DFT code and BoltzTraP2 26.3.1", "known_error": "In our only tests with gaps over 1 eV in r²SCAN, on three oxides and TiCoSb, whose gaps reach 2.2 eV, it fell short of all 14 measured coefficients, typically by a third. Our checks add no k-points between the lines that a note describes, so a value can occasionally be off by several times what they show, above all where many bands cross near an edge, as in a supercell."}, "notes": ["Each mass is that of one parabolic band with as many holes and the same conductivity or Seebeck coefficient.", "The values without an axis are for grains of all orientations side by side. In so low a symmetry the axes are the conductivity's principal ones, which are found anew at each doping and temperature.", "While one sign of carrier conducts, the coefficient depends on how the relaxation time changes with energy, and not on its length. The second set of values has scattering in proportion to the density of states, which in doped crystals missed measurements by more, nearly always falling short, and sometimes had the wrong sign.", "Doping only moves the Fermi level in the static crystal's bands, which is crude at 10²¹ per cm³. Phonon drag and polarons are left out, and whether the crystal can be so doped or so heated isn't calculated.", "The remaining notes are on the crystal's structure and ground state.", "The gap in r²SCAN is typically 20 to 30% too narrow, by our tests."], "caution": "Some of these results are doubtful; see the notes after them.", "structure": {"cell": {"a": 5.369, "b": 11.353, "c": 4.893, "beta": 108.97}, "sites": [["Sr", "4e", 0.1872, 0.1037, 0.3277], ["B", "4e", 0.2711, 0.7289, 0.8001], ["B", "4e", 0.4623, 0.5846, 0.5508], ["O", "4e", 0.1106, 0.7377, 0.9951], ["O", "4e", 0.2908, 0.0108, 0.8607], ["O", "4e", 0.3668, 0.6084, 0.7917], ["O", "4e", 0.4983, 0.69, 0.4071]], "relaxed_in": "r²SCAN", "starting_structure": "a guess, made by putting other elements into another crystal's structure, and relaxing or resizing it with learned potentials"}, "values": {"net_doping_per_cm3": [1e+18, 1e+19, 1e+20, 1e+21], "seebeck_coefficient_microvolt_per_K": {"300 K": [785, 587, 389, 194], "600 K": [838, 640, 441, 242], "900 K": [868, 669, 471, 272]}, "seebeck_coefficient_with_scattering_by_density_of_states_microvolt_per_K": {"300 K": [747, 549, 351, 163], "600 K": [838, 640, 442, 248], "900 K": [884, 686, 488, 292]}, "seebeck_coefficient_by_axis_microvolt_per_K": {"best conducting": {"300 K": [779, 581, 382, 186], "600 K": [824, 625, 427, 227], "900 K": [847, 648, 450, 250]}, "second": {"300 K": [775, 576, 379, 187], "600 K": [847, 649, 450, 250], "900 K": [null, null, null, null]}, "third": {"300 K": [807, 609, 410, 214], "600 K": [849, 651, 453, 256], "900 K": [867, 668, 470, 269]}}, "conductivity_over_relaxation_time_1e18_per_ohm_m_s": {"300 K": [0.0032, 0.032, 0.32, 3.0], "600 K": [0.0021, 0.021, 0.21, 2.0], "900 K": [0.0017, 0.017, 0.17, 1.6]}, "conductivity_over_relaxation_time_by_axis_1e18_per_ohm_m_s": {"best conducting": {"300 K": [0.0044, 0.044, 0.43, 4.0], "600 K": [0.0027, 0.027, 0.26, 2.5], "900 K": [0.0019, 0.019, 0.19, 1.8]}, "second": {"300 K": [0.0028, 0.028, 0.28, 2.5], "600 K": [0.0019, 0.019, 0.19, 1.8], "900 K": [null, null, null, null]}, "third": {"300 K": [0.0025, 0.025, 0.25, 2.4], "600 K": [0.0018, 0.018, 0.18, 1.7], "900 K": [0.0015, 0.015, 0.15, 1.4]}}, "fermi_level_below_the_valence_band_top_eV": {"300 K": [-0.18, -0.12, -0.06, 0.0], "600 K": [-0.42, -0.3, -0.18, -0.05], "900 K": [-0.66, -0.48, -0.31, -0.12]}, "conductivity_mass_in_electron_masses": {"300 K": [8.7, 8.7, 8.8, 9.5], "600 K": [13, 13, 13, 14], "900 K": [17, 17, 17, 18]}, "seebeck_mass_in_electron_masses": {"300 K": [9.6, 9.6, 9.5, 9.1], "600 K": [7.2, 7.2, 7.2, 6.9], "900 K": [6.1, 6.0, 6.0, 5.9]}, "highest_power_factor_over_relaxation_time_1e10_W_per_m_K2_s": {"300 K": 11, "600 K": 12, "900 K": 12}, "doping_at_that_power_factor_per_cm3": {"300 K": 1e+21, "600 K": 1e+21, "900 K": 1e+21}, "seebeck_coefficient_at_that_power_factor_microvolt_per_K": {"300 K": 194, "600 K": 242, "900 K": 272}, "gap_of_these_bands_eV": 6.97}, "ground_state": {"method": "r²SCAN", "program": "dft", "energy_above_hull_meV_per_atom": 0, "magnetic_order": "none"}, "notes_on_the_results": {"notes": ["The holes are so heavy that they may hop rather than move in bands, which the calculation assumes.", "The bands have a gap of 6.97 eV, against a gap of 6.97 eV without spin–orbit coupling.", "Within 0.3 eV of their top, the valence bands have maxima at the zone-boundary point k = (0, 0, 0.5) (one valley, shared by 2 bands), at Γ (one valley), at the zone-boundary point k = (0, 0.5, 0) (one valley, 0.04 eV lower), at the zone-boundary point k = (0.5, 0, 0) (one valley, 0.07 eV lower) and further off at other points. Here k is in the reciprocal axes of the conventional cell. Valleys with a barrier of under 15 meV between them count as one. Where two bands cross, the interpolation can make the crossing look like a valley.", "The sums count the calculated bands' states within 1.2 eV of the band edges, with BoltzTraP2's limit on the Fermi function's argument (fd._FD_XMAX) set to 60. For the second set, our script finds the mean squared velocity at each energy in bins of 0.005 meV, on up to eight randomly shifted k-meshes.", "BoltzTraP2 interpolated the bands from 882 k-points that symmetry leaves distinct, and misses further points near the edges by about 2 meV. The crystal's lattice planes lie up to 11.4 Å apart, so each k-point near a band edge was put on a line of 16 across the zone, at right angles to those planes. As a check, the sums were repeated with lines of half as many, and with a Fourier series that is smoother from one line to the next, each time with other random shifts. That changes the given tables of Seebeck coefficients and conductivities by 5% or less, with a coefficient's size taken as at least 86 μV/K and at most 500. Any that it changes by over 5%, or doesn't give, is null, as is an axis's coefficient wherever its conductivity is. So is any mass or power factor that rests on one, or itself changes by over 10%, or whose best doping isn't settled.", "The highest power factor is sought among the dopings of 10¹⁷ to 10²¹ per cm³ that give the coefficient the carriers' own sign, and leave the Fermi level within 0.5 eV of the gap. At 300, 600 and 900 K it is still rising at one of those limits."]}, "run_times": {"this_property": ["r²SCAN+SOC single point with band energies, 3 runs (28 atoms, 40 k-points): from 41 s (bands at 54 k-points) to 80 s (bands at 38 k-points) on 16 vCPUs, summing to 3.2 min.", "r²SCAN+SOC single point with band energies, 3 runs (28 atoms, 40 k-points): from 1.7 min (bands at 231 k-points) to 3.9 min (bands at 232 k-points) on 16 vCPUs (Intel Xeon), summing to 7.9 min.", "BoltzTraP2, band interpolation and Boltzmann transport, 3 runs (28 atoms, 21 bands): from 53 s (480 irreducible k-points) to 75 s (882 irreducible k-points) on 4 vCPUs (AMD EPYC), summing to 3.3 min.", "BoltzTraP2, band interpolation and search for valleys (28 atoms, 21 bands, 193 irreducible k-points): 2 s on 4 vCPUs (Intel Xeon).", "Together these used 3.2 vCPU-hours."]}}